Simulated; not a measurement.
{"formula": "Au4I3Cl", "space_group": "Cmm2", "property": "relaxed structure and formation energy", "method": {"name": "r²SCAN+rVV10", "program": "our DFT code", "known_error": "On layered crystals in our tests, it missed measured formation enthalpies by 0.08 eV per atom and volumes by 1.9% on average. Its competing phases and elements may have used any of our builds. Put on one zero, their energies agreed within 0.13 meV per atom in nine of ten, but about one magnetic run in fifty ended in another state."}, "notes": ["A learned potential took the relaxation's first steps, and DFT finished it. No distortion of lower symmetry was looked for, except any that an order of spins or orbitals brings, so the crystal may be unstable against one.", "The values with spin–orbit coupling rest on a further run, with no atom moved. All the others leave it out. In our tests on six compounds, our DFT code and VASP differed by 0.01 eV per atom on average in the coupling's effect on the formation energy.", "The hull is built from a list of measured and predicted phases of these elements, in the same method. Most of those were relaxed by a learned potential and then loosely by DFT, which in a few left the potential's cell as it was.", "In our tests the cohesive energies of 22 transition metals missed by 0.4 eV per atom on average, and a compound carries its elements' errors in proportion.", "A label such as Au1 counts that element's sites, in the structure's order.", "The formation energy is relative to fcc Au, solid I₂ and Cl₂ molecules.", "Our list of phases has no other structure of this formula, so none was compared.", "In our tests on compounds of Rh, Ir, Pd, Pt or Au with oxygen or a halogen, the gap in r²SCAN+rVV10 was typically 30 to 50% narrower than HSE06's, which may itself be too wide.", "With spin–orbit coupling a gap in r²SCAN+rVV10 is usually too narrow, so it needn't be nearer the real one than the gap without."], "structure": {"cell": {"a": 5.953, "b": 6.054, "c": 13.332}, "sites": [["Au", "4d", 0.2517, 0, 0], ["Au", "4e", 0, 0.2519, 0.4733], ["I", "2a", 0, 0, 0.1615], ["I", "2a", 0, 0, 0.6309], ["I", "2b", 0, 0.5, 0.8364], ["Cl", "2b", 0, 0.5, 0.3353]], "relaxed_in": "r²SCAN+rVV10", "before_relaxation": {"source": "a calculated one from the Open Quantum Materials Database", "space_group": "Cmm2", "cell": {"a": 6.328, "b": 6.573, "c": 13.538}, "sites": [["Au", "4d", 0.2512, 0, 0], ["Au", "4e", 0, 0.2653, 0.4887], ["I", "2a", 0, 0, 0.1541], ["I", "2a", 0, 0, 0.6304], ["I", "2b", 0, 0.5, 0.8444], ["Cl", "2b", 0, 0.5, 0.355]]}}, "values": {"formation_energy_eV_per_atom": -0.094, "energy_above_hull_meV_per_atom": 15, "cohesive_energy_eV_per_atom": 2.71, "band_gap_eV": 1.44, "gap_is_direct": false, "least_direct_gap_eV": 1.69, "density_g_per_cm3": 8.32, "volume_Å3_per_atom": 30.03, "magnetic_order": "none", "formation_energy_with_spin_orbit_eV_per_atom": -0.061, "band_gap_with_spin_orbit_eV": 1.31, "least_direct_gap_with_spin_orbit_eV": 1.58, "dimensions_of_bonding": 2, "is_polar": true, "nearest_neighbours_Å": {"Au–Cl": 2.37, "Au–I": 2.6}, "neighbours": {"Au1": "2 I at 2.62 and 2.64 Å (179° apart) and 4 Au (1 at 2.96, 1 at 3.00 and 2 at 3.03 Å)", "Au2": "1 Cl at 2.37 Å, 1 I at 2.60 Å (Cl–Au–I 177°) and 4 Au (2 at 2.98, 1 at 3.00 and 1 at 3.05 Å)", "I1": "2 Au at 2.62 Å (70° apart)", "I2": "2 Au at 2.60 Å (72° apart)", "I3": "2 Au at 2.64 Å (68° apart)", "Cl": "2 Au at 2.37 Å (78° apart)"}, "lowest_mixture_of_other_formulas": [{"formula": "AuI3", "space_group": "P2_1/c", "share_of_atoms": 0.417, "formation_energy_eV_per_atom": -0.049, "structure_is_by_analogy": true}, {"formula": "Au", "share_of_atoms": 0.333}, {"formula": "AuICl2", "space_group": "C2/m", "share_of_atoms": 0.25, "formation_energy_eV_per_atom": -0.355, "structure_is_from": "our own calculations"}], "energy_above_that_mixture_meV_per_atom": 15}, "notes_on_the_results": {"notes": ["The strongest bonds, judged by their lengths, form layers, and the shortest contact between those is I–Cl at 3.77 Å.", "The relaxed crystal is itself among the listed phases, one from OQMD.", "No moments survive from a start with parallel spins.", "The band gap is indirect, from Γ to the zone-boundary point k = (0.5, 0.5, 0). The least direct gap lies at Γ. Here k is in the reciprocal axes of the conventional cell."]}, "run_times": {"relaxation_and_ground_state": ["The learned potential PET-MAD, first guess at the structure, which DFT may not use (8 atoms): 28 s on 4 vCPUs (AMD EPYC).", "Our DFT code, r²SCAN+rVV10 single point, 2 runs (8 atoms, 32 k-points): 12 s and 18 s (spin-polarised) on 4 vCPUs (Intel Xeon).", "Our DFT code, r²SCAN+rVV10 relaxation (8 atoms, 32 k-points, 8 steps): 21 s on 4 vCPUs (Intel Xeon).", "Our DFT code, r²SCAN+rVV10 relaxation (8 atoms, 216 k-points, 4 steps): 16 s on 16 vCPUs (Intel Xeon).", "Our DFT code, r²SCAN+rVV10 single point with band energies, 2 runs (8 atoms, 36 k-points): 13 s (bands at 9 k-points) and 36 s (bands at 63 k-points) on 4 vCPUs (Intel Xeon).", "Our DFT code, r²SCAN+rVV10+SOC single point with band energies, 2 runs (8 atoms, 32 k-points): 6 s (bands at 8 k-points) and 14 s (with a search for the band edges over many further k-points) on 16 vCPUs (AMD EPYC).", "Together these used 18 vCPU-minutes."]}}